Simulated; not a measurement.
{"formula": "Ce2Pt2In", "space_group": "P4/mbm", "property": "altermagnetism and spin splitting", "method": {"name": "r²SCAN", "program": "dft", "known_error": "Its classing of a given order agreed with a second analysis for all 137 antiferromagnets in our tests, so it is as sure as the calculated order and structure."}, "notes": ["The values leave out spin–orbit coupling.", "The remaining notes are on the crystal's structure and ground state.", "r²SCAN leaves the 4f electron of trivalent Ce at the Fermi level, which can make an insulator a metal. A partly filled 4f shell has several states in r²SCAN, and a calculation can end in one that is up to 0.1 eV per atom above the lowest.", "r²SCAN can give a metal moments that are too large, or that the real one lacks, and can choose the wrong order."], "caution": "The crystal's structure or ground state is in some doubt; see the notes after the results.", "values": {"is_altermagnet": false, "largest_spin_moment_within_a_sphere_μB": 0.8, "best_other_order_less_best_altermagnet_meV_per_magnetic_atom": -7.6}, "structure": {"cell": {"a": 7.853, "c": 3.818}, "sites": [["Ce", "4g", 0.1729, 0.6729, 0], ["Pt", "4h", 0.3689, 0.8689, 0.5], ["In", "2b", 0, 0, 0.5]], "relaxed_in": "r²SCAN", "starting_structure": "a calculated one from the Materials Project"}, "ground_state": {"method": "r²SCAN", "program": "dft", "energy_above_hull_meV_per_atom": 2, "magnetic_order": "antiferromagnetic"}, "notes_on_the_results": {"notes": ["In the calculated order, spins are opposed in all of the Ce–Ce pairs at 3.82 Å and in all at 3.84 Å. The real crystal's pattern can be another.", "It isn't an altermagnet, since a translation takes one spin's atoms to the other's, which makes the two spins' bands the same at every k-point. Of the orders that were searched, the best altermagnet lies 7.6 meV per Ce higher.", "The remaining notes are on the crystal's structure and ground state.", "In its magnetic order, a distortion shifts atoms by up to 0.02 Å, which is averaged out in the structure that is given."]}}